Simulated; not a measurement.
{"formula": "CuAu3", "space_group": "Pm-3m", "property": "surface energy and work function", "of": {"face": "(1 0 0)", "terminations": ["2 Au, with CuAu at 2.00 Å beneath it as cut", "CuAu, with 2 Au at 2.00 Å beneath it as cut"]}, "method": {"name": "r²SCAN on a slab", "program": "dft", "known_error": "In our r²SCAN tests, work functions were 0.2 eV too low on average and up to 0.7 (37 faces of 16 crystals), and five elements' mean surface energies within 21% of measurement; compounds' are untested."}, "notes": ["The surface stress is rough: in our test on one face of a metal, it went from 0.8 to 1.9 N/m with the mesh and the thickness.", "The cut breaks 24.9 Au–Au (2.84 Å) and 24.9 Cu–Au (2.84 Å) bonds per nm², for the two new faces together.", "The slab's two sides differ, so its energy and stress are their means, and any pair of numbers is in the order of the terminations.", "The slab is bare and stoichiometric. A learned potential (PET-OMat) chose its cut and starting positions, from which r²SCAN relaxed it, with its middle held. A reconstruction may have been missed, and no other thickness was tried.", "The values leave out spin–orbit coupling.", "The remaining notes are on the crystal's structure and ground state.", "A real form can lie above another if it is made at high pressure or temperature. DFT can also misrank two forms, as r²SCAN puts rutile above anatase, and hcp Co above bcc."], "caution": "The crystal's structure or ground state is in some doubt; see the notes after the results.", "structure": {"cell": {"a": 4.01}, "sites": [["Cu", "1a", 0, 0, 0], ["Au", "3c", 0, 0.5, 0.5]], "relaxed_in": "r²SCAN", "starting_structure": "a measured one from the Crystallography Open Database", "slab": {"atoms": 16, "thickness_A": 16.0, "surface_cell": {"a": 4.01, "b": 4.01, "gamma": 90.0}}}, "values": {"mean_surface_energy_J_per_m2": 1.18, "work_function_eV": [5.0, 4.88], "mean_tensile_surface_stress_averaged_over_directions_N_per_m": 2.2, "outer_atoms_move_out_from_slab_middle_A": [{"Au": -0.02}, {"Cu": -0.17, "Au": 0.04}]}, "ground_state": {"method": "r²SCAN", "program": "dft", "energy_above_hull_meV_per_atom": 13, "magnetic_order": "none"}, "notes_on_the_results": {"notes": ["Another cut of this face gives 1.21 J/m².", "The remaining notes are on the crystal's structure and ground state.", "Another structure of this formula, one from Alexandria in space group P4/mmm, lies 10 meV per atom below the crystal."]}, "run_times": {"this_property": ["The learned potential PET-OMat, screening and relaxations of candidate slabs, 3 runs (at most 112 atoms): from 23 s (1 face) to 93 s (8 faces) on 16 vCPUs, summing to 2.6 min.", "r²SCAN relaxation in a fixed cell, 6 runs (cell with vacuum): from 46 s (28 atoms, 49 k-points, 4 steps) to 12 min (48 atoms, 35 k-points, 4 steps) on 16 vCPUs, summing to 25 min.", "r²SCAN single point, 5 runs (cell with vacuum): from 30 s (28 atoms, 100 k-points) to 4.7 min (48 atoms, 70 k-points) on 16 vCPUs, summing to 12 min.", "r²SCAN single point, 6 runs: from 11 s (4 atoms, 3,332 k-points) to 86 s (4 atoms, 3,220 k-points) on 4 vCPUs, summing to 4.5 min.", "Together these used 11 vCPU-hours.", "These runs were for 6 cuts of its faces together."]}}